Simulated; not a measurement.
{"formula": "FeCr2Se4", "space_group": "C2/m", "property": "Bader charges", "method": {"name": "r²SCAN, with Bader's analysis of the density", "program": "our DFT code", "known_error": "In our tests on over 100 crystals, our DFT code's and VASP's mean charges of an element differed by 0.01 e in the median, and by about 0.3 e at most, in perchlorates, where our DFT code's match a calculation with all the electrons."}, "notes": ["Sites are numbered by element in the order of the structure's list, and are given only where an element's atoms differ by 0.05 e or more.", "A Bader charge is not an oxidation state: in a salt it's usually smaller, and in an alloy it also counts how the atoms share the space.", "Our own script averages the atoms' charges, and gives any maximum of the density on a bond between two like atoms of a non-metal or metalloid to those atoms.", "The remaining notes are on the crystal's structure and ground state.", "r²SCAN's large moments can open a gap in a chalcogenide or pnictide of Fe, Co or Ni that is really a metal, as FeSe is, though a real gap may also be over twice as wide.", "r²SCAN can choose the wrong magnetic order, or give one to a crystal that really has none."], "caution": "The crystal's structure or ground state is in some doubt; see the notes after the results.", "structure": {"cell": {"a": 13.467, "b": 3.65, "c": 6.291, "beta": 118.43}, "sites": [["Fe", "2a", 0, 0, 0], ["Cr", "4i", 0.2563, 0, 0.2374], ["Se", "4i", 0.1228, 0, 0.7908], ["Se", "4i", 0.3643, 0, 0.7029]], "relaxed_in": "r²SCAN", "starting_structure": "a calculated one from the Materials Project"}, "values": {"mean_charges_e": {"Fe": 1.03, "Cr": 1.24, "Se": -0.88}, "charges_of_unlike_sites_e": {"Se1": -0.84, "Se2": -0.91}, "mean_basin_volumes_Å3": {"Fe": 11.6, "Cr": 10.5, "Se": 25.8}}, "ground_state": {"method": "r²SCAN", "program": "our DFT code", "energy_above_hull_meV_per_atom": 23, "magnetic_order": "antiferromagnetic"}, "notes_on_the_results": {"notes": ["The remaining notes are on the crystal's structure and ground state.", "Against the structure on which the magnetic orders were first compared, the lowest one's relaxation strains the crystal by up to 2.0% and shifts atoms by up to 0.06 Å."]}, "run_times": {"this_property": ["Our DFT code, r²SCAN single point with Bader charges (14 atoms, 180 k-points, spin-polarised): 23 s on 16 vCPUs (AMD EPYC)."]}}